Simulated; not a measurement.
{"formula": "NiFe5O8", "space_group": "C2/m", "property": "dielectric response", "method": {"name": "r²SCAN+U (U = 2.4 eV on Ni and 2.5 eV on Fe) finite displacements for the vibrations and the Born charges, by forces and Berry phases, and HSE06 perturbation theory for the electronic permittivity, at 0 K, in its magnetic order", "program": "dft", "known_error": "In our tests of this method on magnetic insulators in which HSE06 gave a value, most of them with a U, the electronic permittivity was typically 5% from the measured one (12 crystals, whose mean errors reached 10%), and the static one typically 7% (15, many measured at room temperature, whose mean errors reached 21%)."}, "notes": ["Perturbation theory here doesn't take r²SCAN with spin, so the electronic permittivity is HSE06's, on the same structure.", "The indices and the reflectance, at normal incidence, hold well below the gap and above the vibrations, and the polarisability is by Clausius and Mossotti's relation. A single permittivity is a mean over directions, and the single index and the reflectance follow from the mean electronic permittivity. The principal indices are listed lowest first, and the birefringence is their spread.", "Tensors have x along a and y in the plane of a and b, and a Born tensor is that of the atom at its site's listed position, with a row for each direction of the field. An element's sites are numbered in the structure's order.", "The listed frequencies are harmonic, at Γ and transverse, with each degenerate set given once, and a negative one is imaginary. Stability away from Γ wasn't calculated.", "The remaining notes are on the crystal's structure and ground state.", "In our tests on oxides, the gap in r²SCAN with a U missed measured ones by 0.5 eV on average, and was about as often too wide as too narrow.", "r²SCAN+U can choose the wrong magnetic order, or give one to a crystal that really has none.", "With a U, an order of the d orbitals can distort a crystal far more than it really does."], "caution": "Some of these results are doubtful; see the notes after them.", "structure": {"cell": {"a": 10.283, "b": 5.962, "c": 5.895, "beta": 124.98}, "sites": [["Ni", "2a", 0, 0, 0], ["Fe", "2c", 0, 0, 0.5], ["Fe", "4f", 0.25, 0.25, 0.5], ["Fe", "4i", 0.38, 0, 0.1292], ["O", "4i", 0.2468, 0, 0.2603], ["O", "4i", 0.2522, 0, 0.7374], ["O", "8j", 0.0107, 0.244, 0.2602]], "relaxed_in": "r²SCAN+U (U = 2.4 eV on Ni and 2.5 eV on Fe)", "starting_structure": "a calculated one from the Materials Project"}, "values": {"static_permittivity": null, "electronic_permittivity": 5.84, "ionic_permittivity": null, "refractive_index": 2.42, "principal_refractive_indices": [2.317, 2.432, 2.499], "birefringence": 0.182, "reflectance_below_the_gap": 0.172, "electronic_polarisability_Å3_per_formula_unit": 21.8, "static_permittivity_tensor": null, "electronic_permittivity_tensor": [[6.21, 0, 0.18], [0, 5.92, 0], [0.18, 0, 5.41]], "born_charges_e": [{"site": "Ni", "mean": 1.93, "tensor": [[1.62, 0, 0.09], [0, 2.06, 0], [0.06, 0, 2.1]]}, {"site": "Fe1", "mean": 1.84, "tensor": [[1.46, 0, -0.29], [0, 2.15, 0], [-0.32, 0, 1.9]]}, {"site": "Fe2", "mean": 3.94, "tensor": [[3.95, 0.24, 0.42], [0.06, 4.32, -0.15], [0.32, -0.14, 3.54]]}, {"site": "Fe3", "mean": 3.25, "tensor": [[3.28, 0, -0.01], [0, 3.13, 0], [-0.02, 0, 3.34]]}, {"site": "O1", "mean": -2.32, "tensor": [[-2.86, 0, 0.6], [0, -2.15, 0], [0.4, 0, -1.94]]}, {"site": "O2", "mean": -2.34, "tensor": [[-1.61, 0, -0.27], [0, -2.26, 0], [0.28, 0, -3.17]]}, {"site": "O3", "mean": -2.2, "tensor": [[-2.15, 0.33, -0.32], [0.69, -2.57, 0.49], [-0.42, 0.28, -1.89]]}], "infrared_active_frequencies_cm-1": [145, 148, 152, 166, 176, 188, 216, 221, 323, 335, 344, 347, 353, 356, 373, 375, 380, 396, 468, 470, 530, 566, 573, 674], "permittivity_that_each_adds": null, "other_optical_frequencies_cm-1": [-144, 211, 211, 219, 306, 315, 326, 333, 454, 468, 473, 551, 554, 580, 691], "highest_polar_longitudinal_frequency_cm-1": 699}, "ground_state": {"method": "r²SCAN+U", "program": "dft", "energy_above_hull_meV_per_atom": 0, "magnetic_order": "ferrimagnetic"}, "notes_on_the_results": {"notes": ["The static permittivity is too unsure to count as a result. A vibration at Γ is imaginary, at 144i cm⁻¹, so in r²SCAN+U the crystal would distort, unless zero-point motion or heat holds it. The ions' response holds only at a minimum. Moving the atoms along the vibration at 144i cm⁻¹ would lower the space group to P-1. As calculated, the static permittivity would be 16.8 along b, and from 12.4 to 14.0 in the plane of a and c, with a mean of 14.4.", "The lowest optical vibration's kinetic energy is 100% O, and the highest one's 100% O.", "By site, the lowest vibration's kinetic energy is 95% O3.", "Where the gap without exact exchange is narrow or closed, as it is here, HSE06's electronic permittivity can be far off.", "The structure's symmetry forbids piezoelectricity.", "For comparison, the crystal was relaxed again and calculated wholly in PBEsol, with a U of 3.5 eV on Fe and 6.2 eV on Ni. Its volume there is 0.8% smaller. Its gap on the k-mesh is then 0.35 eV. That gives a mean electronic permittivity of 7.78 and a static one of 17.5, with the lowest vibration at 135 cm⁻¹. That relaxation, and any run in PBEsol with phonons or Berry phases, count in this record's times, but not in its values.", "The remaining notes are on the crystal's structure and ground state.", "The crystal's relaxation began in space group R-3m with 14 atoms in the primitive cell, and didn't keep that symmetry."]}, "run_times": {"this_property": ["r²SCAN+U finite-difference Γ-point phonons with their ground state (14 atoms, 294 k-points, spin-polarised): 14 min on 16 vCPUs (AMD EPYC).", "r²SCAN+U single point with Berry-phase polarisation, 26 runs (14 atoms, 7×7×7 k-mesh, spin-polarised): 19 to 87 s each on 16 vCPUs (AMD EPYC), summing to 23 min.", "HSE06 single point (14 atoms, 60 k-points, spin-polarised): 3.5 min on 16 vCPUs (AMD EPYC).", "HSE06 DFPT permittivity and Born charges with their ground state (14 atoms, 60 k-points, further k-points of its own for the field's response, spin-polarised): 4.8 min on 32 vCPUs (AMD EPYC).", "PBEsol+U single point, 4 runs (14 atoms, spin-polarised): from 7 s (48 k-points, light settings) to 17 s (4×4×4 k-mesh) on 4 vCPUs (AMD EPYC), summing to 43 s.", "PBEsol+U single point (14 atoms, 384 k-points, spin-polarised): 18 s on 16 vCPUs (AMD EPYC).", "PBEsol+U search for the lowest filling of the orbitals, 2 runs (14 atoms, 16 k-points, spin-polarised, light settings): 6 s to 2.1 min each on 4 vCPUs (AMD EPYC).", "PBEsol+U relaxation, 2 runs (14 atoms, spin-polarised): 20 s (294 k-points, 2 steps) and 23 s (5×5×5 k-mesh, 9 steps) on 16 vCPUs (AMD EPYC).", "PBEsol+U single point with band energies, 3 runs (14 atoms, 294 k-points, spin-polarised): from 14 s (bands at 26 k-points) to 25 s (bands at 240 k-points) on 16 vCPUs (AMD EPYC), summing to 54 s.", "PBEsol+U DFPT Γ-point phonons, permittivity and Born charges with their ground state (14 atoms, 294 k-points, 384-point k-mesh for the field's response in a reduced basis, spin-polarised): 71 min on 16 vCPUs (AMD EPYC).", "Together these used 33 vCPU-hours."]}}